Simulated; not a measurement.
{"formula": "TlNO2", "space_group": "P3_121", "property": "large polarons", "method": {"name": "r²SCAN, by Fröhlich's model and Feynman's solution of it, from the band masses, the Born charges and the vibrations at Γ", "program": "dft", "known_error": "In our tests on six simple semiconductors and halides, the electrons' coupling lay within 20% of the value that follows from measurements in five (listed by Devreese, arXiv:cond-mat/0004497) and was half of it in CuCl (whose measured phonon we took from memory), and holes, edges of d or f bands and compounds of Pb, Bi or Po weren't tested."}, "notes": ["Spin–orbit coupling is left out. Where an edge is made of the levels of Tl, other than s levels, it can change that carrier's mass severalfold, and the other values change with the mass.", "Masses are in electron masses, at the polar phonons' energy from each band edge, and α is the Fröhlich coupling. The model leaves out short-range forces, which can trap a carrier whatever its α.", "Here k is in the reciprocal vectors of the cell that is given.", "The remaining notes are on the crystal's structure and ground state.", "The gap in r²SCAN is typically 20 to 30% too narrow, by our tests."], "structure": {"cell": {"a": 5.564, "c": 7.343}, "sites": [["Tl", "3a", 0.2953, 0, "1/3"], ["N", "3b", 0.3103, 0, "5/6"], ["O", "6c", 0.123, 0.4933, 0.0475]], "relaxed_in": "r²SCAN", "starting_structure": "a calculated one from the Materials Project"}, "values": {"electron_frohlich_coupling": 5.48, "electron_polaron_binding_meV": 132, "electron_polaron_mass_m_e": null, "hole_frohlich_coupling": null, "hole_polaron_binding_meV": null, "hole_polaron_mass_m_e": null, "mean_longitudinal_polar_phonon_meV": 22}, "ground_state": {"method": "r²SCAN", "program": "dft", "energy_above_hull_meV_per_atom": 143, "magnetic_order": "none"}, "notes_on_the_results": {"notes": ["ε∞ is 4.10 and ε₀ is 22.4, and 1/ε∞ − 1/ε₀, as a mean over directions, is 0.198. The longitudinal polar modes that screen most lie between 17 and 27 meV.", "Electrons, at Γ: the conductivity mass is 1.1, and α uses ⟨√m⟩² = 1.1. Summed over the polar modes, α is 5.48, and with a mean phonon of 22 meV the length √(ħ/2mω) is 12.4 Å. The polaron is bound by 132 meV, and its mass is 6.1. With the band's anisotropy, the coupling is taken to add to the polaron's mass as α = 5.70 would in a round band. The polaron's mass counts as no value, since at so strong a coupling it rises steeply with any error in α, and the carrier may trap itself.", "Holes, at a point near k = (0.03, 0, 0.26): the conductivity mass is 1.7, and α uses ⟨√m⟩² = 1.9. Summed over the polar modes, α is 7.15, and with a mean phonon of 22 meV the length √(ħ/2mω) is 9.5 Å. The polaron is bound by 183 meV, and its mass is 55. With the band's anisotropy, the coupling is taken to add to the polaron's mass as α = 7.99 would in a round band. By direction and band, the masses run from about 1.0 to 4.4 or more, so one mass stands for them only roughly. The polaron's binding and mass are unsure, since so strongly coupled a carrier may well trap itself and hop, which a large polaron's model doesn't describe. None of these numbers for the holes counts as a value, since in r²SCAN another valley at M, or a flat stretch of the band, lies within 0.05 eV of their edge, and the model leaves that out."]}, "run_times": {"this_property": ["r²SCAN DFPT Γ-point phonons, permittivity and Born charges with their ground state (12 atoms, 100 k-points, further k-points of its own for the field's response): 35 s on 16 vCPUs (AMD EPYC).", "r²SCAN single point with band energies, 4 runs (12 atoms, 48 k-points): from 6 s (bands at 6 k-points) to 25 s (bands at 1 k-point) on 4 vCPUs, summing to 73 s.", "r²SCAN single point with band energies (12 atoms, 48 k-points, bands at 197 k-points): 10 s on 16 vCPUs (AMD EPYC).", "Together these used 17 vCPU-minutes."]}}